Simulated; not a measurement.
{"material": "CoGa3", "space_group": "P4_2/mnm (136)", "method": "Plane-wave PAW DFT in our DFT code, on a perfect, fully ordered crystal, which may really be disordered, or stable only at another pressure or temperature. The main method, r²SCAN, relaxed it at 0 K within its space group, and searched its primitive cell for a lower electronic or magnetic state. Its Fermi surface is in r²SCAN, PBEsol, LAK (the meta-GGA of Lebeda, Aschebrock and Kümmel), HSE06 and r²SCAN with spin–orbit coupling, all from that structure and any moments, with no further search. Spin–orbit coupling is left out unless it's named. The interpolated bands were cut into sheets at a row of energies, for a thermal mean at 295 K, and Chambers's formula was summed over the electrons' semiclassical orbits on them, without magnetic breakdown. Except in any section on phonons, the scattering isn't calculated. Every state is assumed to have either the same mean free path λ or the same relaxation time, whose size then cancels from the weak-field Hall coefficient.", "definitions": "The Hall tensor R is that of E = (R B) × J, and is negative for electrons. Its mean is a third of its trace. The Hall density is 1/|eR|, from that mean, and counts the carriers only for a single round pocket. ρλ is the resistivity times an equal path, and its mean is that of the mean conductivity. The Hall mobility is the size of the mean R over the mean resistivity, so in an anisotropic metal it mixes directions. It's left out where the anisotropy is extreme, or puts it above the mobility for every choice of axes. The ballistic conductance is per area of the named plane. x lies along a, y in the plane of a and b, and z at right angles to both.", "tests": "Our tests, as shares of a Hall tensor's largest component (or of 0.5e-10 m³/C, if that is more), for assumed scattering: in the main method, finer meshes and sheets moved about 4,000 metals' tensors at 0 K by a median 0.3%, about one in 100 by over 10%, and the worst by 56%. Our own sum over the triangles stands in for the orbits where the usual sheets failed, where ρλ differs over tenfold between directions, or where the tensors at 0 and 295 K lie very far apart. In PBEsol, VASP with BoltzTraP2 repeated 131 cells of up to 8 atoms within a median 2.5% for equal paths and 5% for equal times, though a tenth were over about 20% off, and the worst 73%. The finer settings moved the mean transverse magnetoresistance at 100 T nm by a median 0.3% of itself and up to 20%, where it's over 0.001%. HSE06's k-mesh is twice as coarse as the others', and neither it nor the phonons' meshes were tested.", "lab_check": "Our Hall coefficients missed their lab check, which was fixed beforehand for equal paths. In 15 nonmagnetic compounds at room temperature, two of them silicides and none an aluminide, the main method's differed from the measured ones by a median 59%, with one sign wrong, and 5 of 14 elements' signs were wrong too. For equal times the compounds' differed by 57%, with no sign wrong. With the phonons' own scattering they differed by 39%, with no sign wrong, in the 14 that gave a value. Most of the measurements are of films or were read off figures, and three doubtful ones were left out. Other studies of three of our worst misses, which we looked for only afterwards, differ from those used by up to tenfold and lie nearer to ours, so these figures may overstate our errors up to twofold.", "series": ["Crystals in P4_2/mnm with 4+8 Ga and 4 X in the primitive cell: Hall coefficients"], "doubts": ["Some of these results are doubtful; see the notes after them."], "with_the_phonons'_scattering": "Its phonons weren't calculated, so its stability is unchecked too.", "Hall_coefficient_at_295_K_for_assumed_scattering_1e-10_m3_C": {"r²SCAN": {"equal_mean_free_paths": {"field along a": 6.95, "field along c": -12.9, "mean": 0.334}, "equal_relaxation_times": {"field along a": 0.811, "field along c": -12.4, "mean": -3.6}}, "PBEsol": {"equal_mean_free_paths": {"field along a": 7.52, "field along c": -14.0, "mean": 0.333}, "equal_relaxation_times": {"field along a": 1.34, "field along c": -13.5, "mean": -3.6}}, "LAK": {"equal_mean_free_paths": {"field along a": 6.82, "field along c": -11.4, "mean": 0.738}, "equal_relaxation_times": {"field along a": 0.994, "field along c": -11.3, "mean": -3.1}}, "HSE06": {"equal_mean_free_paths": {"field along a": 8.44, "field along c": -8.89, "mean": 2.66}, "equal_relaxation_times": {"field along a": 3.24, "field along c": -9.46, "mean": -0.993}}, "r²SCAN with spin–orbit coupling": {"equal_mean_free_paths": {"field along a": 6.82, "field along c": -12.8, "mean": 0.289}, "equal_relaxation_times": {"field along a": 0.574, "field along c": -12.6, "mean": -3.81}}}, "its_mean_for_equal_paths": {"sign": "All 5 methods with a value have it positive, though they share that assumption.", "range_across_methods_1e-10_m3_C": 2.37, "as_percent_of_their_mean_size": 270.0, "equal_times_give_the_opposite_sign_in": ["r²SCAN", "PBEsol", "LAK", "HSE06", "r²SCAN with spin–orbit coupling"]}, "by_band_in_r²SCAN_for_equal_paths": {"about": "The bands near the Fermi level, upwards in energy, but for those with next to no part. Two that a screw axis sticks together on a face of the zone count as one.", "bands": [{"percent_of_the_conductivity": 52.5, "part_of_the_mean_Hall_coefficient_1e-10_m3_C": 13.1}, {"percent_of_the_conductivity": 44.1, "part_of_the_mean_Hall_coefficient_1e-10_m3_C": -11.0}, {"percent_of_the_conductivity": 3.4, "part_of_the_mean_Hall_coefficient_1e-10_m3_C": -1.75}]}, "magnetoresistance": {"about": "The rise of the resistivity in a field, in % and to no finer than 0.001, for equal paths. It depends only on the field times the path. A mean is over fields and currents along x, y and z. These values have no lab check.", "transverse_mean": {"r²SCAN": {"100 T nm": 2.3, "1000 T nm": 72.0}, "PBEsol": {"100 T nm": 2.3, "1000 T nm": 71.0}, "LAK": {"100 T nm": 2.4, "1000 T nm": 73.0}, "HSE06": {"100 T nm": 2.4, "1000 T nm": 76.0}, "r²SCAN with spin–orbit coupling": {"100 T nm": 2.5, "1000 T nm": 76.0}}, "longitudinal_mean": {"r²SCAN": {"100 T nm": 1.8, "1000 T nm": 39.0}, "PBEsol": {"100 T nm": 1.8, "1000 T nm": 38.0}, "LAK": {"100 T nm": 1.8, "1000 T nm": 40.0}, "HSE06": {"100 T nm": 1.8, "1000 T nm": 41.0}, "r²SCAN with spin–orbit coupling": {"100 T nm": 1.7, "1000 T nm": 36.0}}, "in_r²SCAN_at_100_T_nm": {"field along x": {"current along x": 2.2, "current along y": 2.7, "current along z": 2.5}, "field along y": {"current along x": 2.7, "current along y": 2.2, "current along z": 2.5}, "field along z": {"current along x": 1.8, "current along y": 1.8, "current along z": 0.76}}}, "Fermi_surface": {"r²SCAN": {"rho_lambda_1e-16_ohm_m2": {"along a": 36.1, "along c": 31.2, "mean": 34.3}, "mean_speed_1e5_m_s": 4.44, "ballistic_conductance_1e15_S_m2": {"(001)": 0.239, "(100)": 0.219, "(110)": 0.205, "(101)": 0.216, "(111)": 0.218}}, "PBEsol": {"rho_lambda_1e-16_ohm_m2": {"along a": 37.0, "along c": 31.0, "mean": 34.7}, "mean_speed_1e5_m_s": 4.15, "ballistic_conductance_1e15_S_m2": {"(001)": 0.238, "(100)": 0.215, "(110)": 0.201, "(101)": 0.214, "(111)": 0.216}}, "LAK": {"rho_lambda_1e-16_ohm_m2": {"along a": 35.8, "along c": 31.8, "mean": 34.4}, "mean_speed_1e5_m_s": 4.47, "ballistic_conductance_1e15_S_m2": {"(001)": 0.236, "(100)": 0.22, "(110)": 0.207, "(101)": 0.216, "(111)": 0.217}}, "HSE06": {"rho_lambda_1e-16_ohm_m2": {"along a": 36.7, "along c": 35.3, "mean": 36.2}, "mean_speed_1e5_m_s": 6.02, "ballistic_conductance_1e15_S_m2": {"(001)": 0.216, "(100)": 0.212, "(110)": 0.198, "(101)": 0.203, "(111)": 0.207}}, "r²SCAN with spin–orbit coupling": {"rho_lambda_1e-16_ohm_m2": {"along a": 36.4, "along c": 31.2, "mean": 34.5}, "mean_speed_1e5_m_s": 4.4, "ballistic_conductance_1e15_S_m2": {"(001)": 0.238, "(100)": 0.217, "(110)": 0.204, "(101)": 0.216, "(111)": 0.217}}}, "at_0_K": {"Hall_coefficient_1e-10_m3_C": {"r²SCAN": {"equal_mean_free_paths": {"field along a": 7.16, "field along c": -13.0, "mean": 0.456}, "equal_relaxation_times": {"field along a": 1.14, "field along c": -12.5, "mean": -3.4}}}, "largest_change_of_a_component_with_finer_meshes_and_sheets_in_r²SCAN": {"equal_mean_free_paths": {"1e-10_m3_C": 0.011, "percent_of_the_largest_component": 0.1}, "equal_relaxation_times": {"1e-10_m3_C": 0.015, "percent_of_the_largest_component": 0.1}}}, "copper_calculated_likewise": {"Hall_coefficient_at_295_K_1e-10_m3_C": {"with_the_phonons'_scattering": {"r²SCAN": -0.399, "PBEsol": -0.389, "RPBE": -0.477}, "equal_mean_free_paths": {"r²SCAN": -0.357, "PBEsol": -0.358, "LAK": -0.35, "HSE06": -0.375}, "equal_relaxation_times": {"r²SCAN": -0.452, "PBEsol": -0.453, "LAK": -0.444, "HSE06": -0.472}}, "transverse_magnetoresistance_at_100_T_nm_percent": {"r²SCAN": 0.027, "PBEsol": 0.027, "LAK": 0.027, "HSE06": 0.028}}, "structure_in_r²SCAN": {"conventional_cell": {"lengths_A": [6.1793, 6.1793, 6.4008], "angles_deg": [90.0, 90.0, 90.0]}, "primitive_vectors_A": [[6.1793, 0.0, 0.0], [0.0, 6.1793, 0.0], [0.0, 0.0, 6.4008]], "fractional_sites": [["Co", 0.1559, 0.1559, 0.0], ["Co", 0.8441, 0.8441, 0.0], ["Co", 0.3441, 0.6559, 0.5], ["Co", 0.6559, 0.3441, 0.5], ["Ga", 0.0, 0.5, 0.0], ["Ga", 0.0, 0.5, 0.5], ["Ga", 0.5, 0.0, 0.5], ["Ga", 0.5, 0.0, 0.0], ["Ga", 0.348, 0.348, 0.2577], ["Ga", 0.652, 0.652, 0.2577], ["Ga", 0.152, 0.848, 0.7577], ["Ga", 0.848, 0.152, 0.7577], ["Ga", 0.152, 0.848, 0.2423], ["Ga", 0.848, 0.152, 0.2423], ["Ga", 0.348, 0.348, 0.7423], ["Ga", 0.652, 0.652, 0.7423]]}, "notes_on_the_results": {"doubts": ["The mean Hall coefficient's sign depends on the scattering: r²SCAN's for equal paths is the opposite of that for equal times, and so may be wrong.", "In r²SCAN its bands' parts of the mean Hall coefficient for equal paths nearly cancel, so unequal scattering could change even its sign."]}, "run_times": ["r²SCAN relaxation of the crystal, with a search for lower electronic states, in our DFT code (16 atoms): 224 s on 32 vCPUs (Intel Xeon).", "r²SCAN Fermi sheets at 295 K, with their orbits in a magnetic field, in our DFT code (16 atoms): 112 s on 16 vCPUs (Intel Xeon).", "r²SCAN Fermi sheets at 0 K, with their orbits in a magnetic field, in our DFT code, 2 runs (16 atoms): 40 to 139 s each on 16 vCPUs (Intel Xeon).", "PBEsol Fermi sheets at 295 K, with their orbits in a magnetic field, in our DFT code (16 atoms): 63 s on 16 vCPUs (Intel Xeon).", "LAK Fermi sheets at 295 K, with their orbits in a magnetic field, in our DFT code (16 atoms): 144 s on 16 vCPUs (AMD EPYC).", "HSE06 Fermi sheets at 295 K, with their orbits in a magnetic field, in our DFT code (16 atoms): 155 s on 16 vCPUs (AMD EPYC).", "r²SCAN with spin–orbit coupling Fermi sheets at 295 K, with their orbits in a magnetic field, in our DFT code (16 atoms): 529 s on 16 vCPUs (Intel Xeon)."]}